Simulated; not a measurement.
{"formula": "YRhGa", "space_group": "Pnma", "property": "surface energy and work function", "of": {"face": "(0 0 1)", "termination": "Ga, with Rh at 0.32 Å beneath it as cut"}, "method": {"name": "r²SCAN on a slab", "program": "dft", "known_error": "In our r²SCAN tests, work functions were 0.2 eV too low on average and up to 0.7 (37 faces of 16 crystals), and five elements' mean surface energies within 21% of measurement; compounds' are untested."}, "notes": ["The surface stress is rough: in our test on one face of a metal, it went from 0.8 to 1.9 N/m with the mesh and the thickness.", "The slab is bare and stoichiometric. A learned potential (PET-OMat) chose its cut and starting positions, from which r²SCAN relaxed it. A reconstruction may have been missed, and no other thickness was tried."], "caution": "The crystal's structure or ground state is in some doubt; see the notes after the results.", "structure": {"cell": {"a": 6.802, "b": 4.309, "c": 7.71}, "sites": [["Y", "4c", 0.0264, 0.25, 0.1885], ["Rh", "4c", 0.2721, 0.25, 0.8903], ["Ga", "4c", 0.1553, 0.25, 0.5689]], "relaxed_in": "r²SCAN", "starting_structure": "a calculated one from the Materials Project", "slab": {"atoms": 24, "thickness_A": 15.4, "surface_cell": {"a": 4.31, "b": 6.8, "gamma": 90.0}}}, "values": {"surface_energy_J_per_m2": 1.63, "work_function_eV": 4.14, "tensile_surface_stress_averaged_over_directions_N_per_m": 0.6, "outer_atoms_move_out_from_slab_middle_A": {"Ga": -0.14}}, "ground_state": {"method": "r²SCAN", "program": "dft", "energy_above_hull_meV_per_atom": 0, "magnetic_order": "none"}, "notes_on_the_results": {"notes": ["The cut breaks 13.6 Rh–Ga (2.60 Å), 13.6 Y–Ga (3.06 to 3.21 Å), 6.8 Y–Rh (2.84 Å) and 6.8 Y–Y (3.64 Å) bonds per nm², for the two new faces together.", "Another cut of this face gives 1.59 J/m².", "The remaining notes are on the crystal's structure and ground state.", "Learned potentials relaxed some other structures of this formula and put them higher, and DFT didn't calculate them, so one may still be lower."]}, "run_times": {"this_property": ["The learned potential PET-OMat, first guess at the structure, which DFT may not use (12 atoms): 7 s on 4 vCPUs (AMD EPYC).", "The learned potential PET-OMat, screening and relaxations of candidate slabs, 3 runs (at most 112 atoms): from 38 s (1 face) to 4.5 min (13 faces) on 16 vCPUs, summing to 5.8 min.", "r²SCAN relaxation in a fixed cell (36 atoms, 36 k-points, cell with vacuum, 6 steps): 5 s on one H100 GPU.", "r²SCAN single point, 2 runs: 70 s (12 atoms, 1,040 k-points) and 7.0 min (36 atoms, 78 k-points, cell with vacuum) on 4 vCPUs (Intel Xeon).", "r²SCAN single point (12 atoms, 1,014 k-points): 17 s on 16 vCPUs (AMD EPYC).", "r²SCAN relaxation in a fixed cell, 3 runs (24 atoms, cell with vacuum): from 35 s (45 k-points, 5 steps) to 77 s (54 k-points, 5 steps) on 16 vCPUs (Intel Xeon), summing to 2.8 min.", "r²SCAN single point, 4 runs: from 14 s (12 atoms, 936 k-points) to 37 s (24 atoms, 104 k-points, cell with vacuum) on 16 vCPUs, summing to 94 s.", "Together these used 3.3 vCPU-hours and 5 s of an H100.", "These runs were for 4 cuts of its faces together."]}}